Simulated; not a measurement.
{"formula": "SrTaAsO6", "space_group": "P312", "property": "Raman spectrum", "method": {"name": "harmonic modes at Γ, from force constants, Born charges and Raman tensors by perturbation theory in r²SCAN, with Placzek's formula for a powder's areas at 532 nm and 300 K, off resonance", "program": "The DFT code, with our own scripts for the modes, their symmetries and their areas", "known_error": "In our tests on 40 insulators, half of 110 measured Raman lines were met within 1.4%, and nine in ten within 7%; the line of largest area was the one that is measured strongest in 8 of 10 crystals (whose spectra we took from memory), and no efficiency was set against a measured one."}, "notes": ["Strongest means of largest area. Widths aren't calculated, and a narrow line may stand taller.", "Only a few kinds of bond are examined in naming a mode's motion, so it may also stretch others.", "Polar modes are given at their transverse frequencies, with only the Raman area that is scattered within about 15 cm⁻¹ of those. Their longitudinal and oblique waves scatter at other frequencies, and are left out of the lines, the total and the shares.", "Stability away from Γ wasn't calculated.", "The values leave out spin–orbit coupling.", "The remaining notes are on the crystal's structure and ground state.", "In a wide-gap oxide of Ti, V, Nb, Ta, Mo or W, the gap in r²SCAN is typically 0 to 15% below the measured edge of absorption, by our tests."], "structure": {"cell": {"a": 5.128, "c": 5.345}, "sites": [["Sr", "1a", 0, 0, 0], ["Ta", "1d", "1/3", "2/3", 0.5], ["As", "1f", "2/3", "1/3", 0.5], ["O", "6l", 0.3939, 0.0208, 0.3023]], "relaxed_in": "r²SCAN", "starting_structure": "a calculated one from the Alexandria database"}, "values": {"lines_allowed_by_symmetry": 11, "strongest_line_cm-1": 672, "strongest_line_percent_of_area": 52, "strongest_line_efficiency_1e-9_per_cm_per_sr": 300, "total_efficiency_1e-9_per_cm_per_sr": 570, "lines": [{"frequency_cm-1": 124, "symmetry": "E", "area_percent_of_strongest": 3, "kinetic_energy_and_motion": "Sr 80%"}, {"frequency_cm-1": 222, "symmetry": "E", "area_percent_of_strongest": 17, "kinetic_energy_and_motion": "O 91%"}, {"frequency_cm-1": 269, "symmetry": "E", "area_percent_of_strongest": 2, "kinetic_energy_and_motion": "O 62%, Ta 31%"}, {"frequency_cm-1": 321, "symmetry": "A1", "area_percent_of_strongest": 8, "kinetic_energy_and_motion": "O 100%"}, {"frequency_cm-1": 361, "symmetry": "E", "area_percent_of_strongest": 18, "kinetic_energy_and_motion": "As 56%, O 39%"}, {"frequency_cm-1": 473, "symmetry": "E", "area_percent_of_strongest": 20, "kinetic_energy_and_motion": "O 87%; stretches As–O"}, {"frequency_cm-1": 483, "symmetry": "E", "area_percent_of_strongest": 2, "kinetic_energy_and_motion": "O 100%; stretches As–O"}, {"frequency_cm-1": 575, "symmetry": "E", "area_percent_of_strongest": 3, "kinetic_energy_and_motion": "O 99%"}, {"frequency_cm-1": 669, "symmetry": "E", "area_percent_of_strongest": 8, "kinetic_energy_and_motion": "O 96%"}, {"frequency_cm-1": 672, "symmetry": "A1", "area_percent_of_strongest": 100, "kinetic_energy_and_motion": "O 100%; stretches As–O"}, {"frequency_cm-1": 768, "symmetry": "A1", "area_percent_of_strongest": 11, "kinetic_energy_and_motion": "O 100%"}], "optical_modes_by_where_symmetry_allows_them": {"Raman": "3A1", "infrared": "5A2", "Raman and infrared": "8E"}, "mean_electronic_permittivity": 3.61}, "ground_state": {"method": "r²SCAN", "program": "dft", "energy_above_hull_meV_per_atom": 71, "magnetic_order": "none"}, "notes_on_the_results": {"notes": ["In the vibration at 672 cm⁻¹, with the largest move of an atom taken as 0.1 Å, the first-order changes of length include +0.10 Å for As–O (1.84 Å long) and −0.08 Å for Sr–O (2.55 Å long)."]}, "run_times": {"this_property": ["r²SCAN DFPT Γ-point phonons, permittivity and Born charges with their ground state (9 atoms, 81 k-points, further k-points of its own for the field's response): 10 s on 16 vCPUs (AMD EPYC).", "r²SCAN DFPT Raman tensors and χ⁽²⁾ with their ground state (9 atoms, 3×3×3 k-mesh, 4×4×4 k-mesh for the density and further k-points of its own for the field's response): 43 s on 16 vCPUs (Intel Xeon).", "Together these used 14 vCPU-minutes."]}}